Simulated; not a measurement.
{"formula": "Pd4GaBi5", "space_group": "C2/m", "property": "orbital make-up of the electronic states", "method": {"name": "r²SCAN, with Löwdin's projections of the states", "program": "our DFT code", "known_error": "In our tests on 61 crystals, our DFT code and VASP agreed within 0.05 eV on a centre and 1 point on a share nine times in ten, but another choice of orbitals often changes a share by 10 to 60% of itself, and typically moves a centre by 0.1 eV, or by 0.3 for an early metal's d and 0.7 for a metal's p."}, "notes": ["Our DFT code projects the states on free atoms' orbitals, made orthogonal by Löwdin's method, and our own script averages over energy, so counts and shares are approximate.", "A shell's centre is the mean energy of the middle 80% of its filled states, over all its element's atoms, and its marks are the means around their 10% and 90% points. Its count includes its share of the bonds, so a formally empty shell has one too.", "Energies are from the Fermi level, and states are counted down to −12 eV, or −17 for Ga 4s, Ga 4p, Bi 6s and Bi 6p. A shell may have gaps between its marks, so its centre is a mean and needn't be a level. Weight in a distant band can pull a mark far out, and the centre too.", "Densities of states are of both spins, and are converged to about 5%, except beside narrow peaks and in dips. Those at the Fermi level are averaged over about 0.1 eV, so beside a steep edge they take in its tail.", "The rest of the states lies in shells that aren't named, such as most elements' outer s, or in no orbital, as between the atoms. Most metals' empty p shells aren't projected on, so their neighbours' counts and shares take in part of that weight.", "These states are calculated without spin–orbit coupling, which would split Bi 6p."], "values": {"filled_shells": {"Pd 4d": {"electrons_per_atom": 9.3, "centre_eV": -3.39, "lower_mark_eV": -4.9, "upper_mark_eV": -1.9}, "Ga 4s": {"electrons_per_atom": 1.2, "centre_eV": -6.96, "lower_mark_eV": -8.7, "upper_mark_eV": -1.5}, "Ga 4p": {"electrons_per_atom": 2.1, "centre_eV": null, "lower_mark_eV": null, "upper_mark_eV": -0.8}, "Bi 6s": {"electrons_per_atom": 1.9, "centre_eV": -10.92, "lower_mark_eV": -12.3, "upper_mark_eV": -4.9}, "Bi 6p": {"electrons_per_atom": 3.1, "centre_eV": -3.0, "lower_mark_eV": -5.8, "upper_mark_eV": -0.6}}, "states_at_the_fermi_level_per_eV_per_atom": 0.39, "mean_states_per_eV_per_atom_in_ranges_from_the_fermi_level": {"−1.5 to 0 eV": 0.51, "−0.3 to 0 eV": 0.4, "0 to 0.3 eV": 0.42, "0 to 1.5 eV": 0.43}, "shares_at_the_fermi_level_percent": {"Bi 6p": 59, "Pd 4d": 21, "Ga 4p": 6, "Bi 6s": 4, "Ga 4s": 3, "the rest": 7}, "states_at_the_fermi_level_per_eV_per_atom_of_its_element": {"Pd 4d": 0.2, "Ga 4s": 0.1, "Ga 4p": 0.25, "Bi 6s": 0.035, "Bi 6p": 0.46}}, "structure": {"cell": {"a": 17.346, "b": 4.269, "c": 6.867, "beta": 109.8}, "sites": [["Pd", "4i", 0.1372, 0, 0.307], ["Pd", "4i", 0.4827, 0, 0.775], ["Ga", "2a", 0, 0, 0], ["Bi", "2c", 0, 0, 0.5], ["Bi", "4i", 0.3127, 0, 0.4135], ["Bi", "4i", 0.3529, 0, 0.9613]], "relaxed_in": "r²SCAN", "starting_structure": "a calculated one from the Alexandria database"}, "ground_state": {"method": "r²SCAN", "program": "our DFT code", "energy_above_hull_meV_per_atom": 80, "magnetic_order": "none"}, "notes_on_the_results": {"notes": ["Part of Ga 4p lies far down, among the s bands, which pull its lower mark down to −9.8 eV, and can pull its centre too, which comes out at −4.02 eV, so neither is given as a value.", "Within 1.5 eV of the Fermi level the density of states, per eV and atom and averaged over about 0.1 eV, is highest (0.66) at −1.35 eV. Within 1.5 eV of the Fermi level it is lowest (0.35) at +0.65 eV."]}, "run_times": {"this_property": ["Our DFT code, r²SCAN single point with density of states (10 atoms, 486 k-points, 2,560-point k-mesh for the density of states): 58 s on 16 vCPUs (AMD EPYC)."]}}